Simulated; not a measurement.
{"fragment": "CH3", "formula": "CH3", "covered_by": "CH2CHCH2*, 6 in the cell, or 5.2 a nm²", "face": "NiSi₂(111)", "about": "Part of a network of reactions for the thermal atomic layer deposition of NiSi2 on itself. The slab was cut from the crystal at rev-vdW-DF2's lattice (a = 5.437 Å), and is 10.9 Å thick, with its lowest 50% of atoms held and Si outermost. In rev-vdW-DF2 it had the lowest surface energy of 18 endings of 9 low-index faces that aren't polar, each in its smallest cell, at chemical potentials midway between those of the film's equilibria with its two neighbouring solids. In rev-vdW-DF2's tests of this slab with Cl, CO and an adatom, a finer k-mesh than the energies' moved an energy of adsorption by up to 0.02 eV (2.5%), a wider cell (where the site was the same) by 0.009 eV (1.1%), and more held layers by 0.01 eV (1.2%), where the percentages are of those energies' mean size.", "method": "Plane-wave PAW DFT in our DFT code. rev-vdW-DF2 made the structures and vibrations, from starts that learned potentials proposed, and r²SCAN+rVV10, optB88-vdW and RPBE are single points on those structures. optB88-vdW is close kin to rev-vdW-DF2, so their agreement shows little. RPBE has no dispersion, so it binds large fragments too weakly, to the slab and to each other. A star marks what is adsorbed. Energies are electronic, with no zero-point energy unless they say so. PET-MAD ran with D3 dispersion. The slab is Ni36Si72, with its lowest 54 atoms held, in a cell of 1.15 nm² by 30 Å, with a dipole correction. Its k-mesh is 2×2 shifted for structures and 3×3 shifted for energies, which are extrapolated from a Gaussian smearing of 0.2 eV. Each energy had a search for lower electronic states. rev-vdW-DF2's also tested for a magnet, and the other methods have spin only where it found one. In a bond or a structure the slab's atoms are marked (s) and the layer's (l), and z is from the slab's highest atom under the layer alone. Atoms count as bonded within 1.22 times the sum of their covalent radii plus 0.1 Å, and hollows of different stacking aren't told apart. Wavenumbers are with the slab held still, so by the reduced mass the stretch of a bond to one of its atoms is too low, by up to about half where that atom is much the lighter. The layer is held still too, so the stretch of a heavy atom's bond to one of its light atoms can be several times too low. The layer's copies are spectators, and whatever the equation names is added to them. Every structure has that same count, which stay whole on the slab but are arranged anew, and its energy is taken against the layer alone, as its own search arranged it, which needn't be the lowest way. What is added can squeeze the spectators into the rest of a small cell, which can cost more than on a wide face at this coverage. Only a metal atom that is added, bare or in a complex, may bond to spectators, and not if one of its ligands is their like. Any other bond to one counts as another species, and so as another step. Whether such a layer would form, or last at a process's temperature, isn't tested here.", "the_layer_alone_in_rev-vdW-DF2": {"copies_by_their_bonds": {"C to 1 Si": 4, "C to 1 Si (×3)": 2}, "it_rebuilds_the_face": "It moves atoms of the slab by up to about 0.9 Å."}, "known_errors": ["Against 9 binding energies of H, O and small molecules on Ru, Rh and Ir, derived from measurements, the mean absolute error was 0.33 eV (29% of the mean size) in rev-vdW-DF2, 0.49 (43%) in r²SCAN+rVV10, 0.33 (29%) in optB88-vdW and 0.29 (25%) in RPBE. In rev-vdW-DF2, all of them were too strong. RPBE's error is mostly that of NH₃ and two alkanes, which it binds too weakly or not at all. In rev-vdW-DF2, 7 differences between them of over 0.2 eV (0.61 on average) were 25% off, and 100% had the right sign. So rev-vdW-DF2 missed our pass mark (0.2 eV and 25%, with differences under 50% off and 85% right in sign). Trends between faces are barely tested. No measured case had a halogen, a precursor or a large ligand, or was on Mo or a compound.", "That check is of clean faces. Among spectators only two values were checked, water's binding among O on Ru and CO's barrier to burning among O on Rh (with 0.44 of a layer, against the measured 0.5), and the mean absolute error was 0.18 eV (20% of the mean size) in rev-vdW-DF2, 0.33 (37%) in r²SCAN+rVV10, 0.18 (21%) in optB88-vdW and 0.27 (30%) in RPBE. These are too few for a pass.", "A lower arrangement may exist. A fragment that is no step's reactant has seldom had such a start.", "Of 161 random states and tops on covered faces, a search twice as long from another seed found one lower by over 0.1 eV for 29 (18%), by 1.12 eV at most, and only a higher one for 25. It found one for 1 of the 2 that had none.", "In 14 random cases with no spin in the narrower cells, VASP's r²SCAN+rVV10 gave the saddles' heights over their two ends within 0.008 eV of this program's on average (1.0% of their mean size), and 0.04 eV at worst."], "search": "The learned potential PET-MAD relaxed 121 starts, and then 64 changes to the lowest. Some were set aside, as a spectator broke up (11 starts); it bonded to a spectator (5 starts); a spectator rose out of contact with the slab (4 starts); two spectators came within bonding distance (2 starts); one of the slab's atoms left its site (1 start). Another learned potential relaxed the lowest again. DFT relaxed 4 of the proposed structures.", "reaction": "CH3(g) → CH3*", "its_energy_eV": {"covered": {"rev-vdW-DF2": -2.22, "r²SCAN+rVV10": -2.14, "optB88-vdW": -2.28, "RPBE": -1.67, "range": "0.61 eV, 29% of their mean size (0.14 eV without RPBE)", "signs": "agree"}, "clean": {"rev-vdW-DF2": -2.7, "r²SCAN+rVV10": -2.71, "optB88-vdW": -2.69, "RPBE": -2.29}}, "rise_from_the_clean_face_eV": {"rev-vdW-DF2": 0.49, "r²SCAN+rVV10": 0.57, "optB88-vdW": 0.4, "RPBE": 0.62, "range": "0.22 eV, 42% of their mean size (0.17 eV without RPBE)", "signs": "agree"}, "in_rev-vdW-DF2": {"bonded": "C to 1 Si", "bonded_on_the_clean_face": "C to 1 Si", "bonds_to_the_slab_Å": {"C1–Si(s)": [1.9]}, "own_bonds_Å": {"C1–H2": 1.1, "C1–H3": 1.1, "C1–H4": 1.1}, "bader_charge_e": -0.62, "bader_charges_e": {"C1": -0.68, "H2": 0.01, "H3": 0.04, "H4": 0.01}, "work_function_eV": {"the_layer_alone": 3.99, "with_it": 4.12}, "to_the_nearest_spectators_Å": ["H3–H(l) 2.10", "H4–H(l) 2.12", "H4–H(l) 2.18"], "structure_Å": "C1 0.00 0.00 1.32; H2 1.01 -0.38 1.54; H3 -0.73 -0.66 1.81; H4 -0.09 1.01 1.74; Si(s) -0.20 0.01 -0.57; H(l) -2.60 -0.86 0.90; H(l) 0.16 3.06 1.29; H(l) -1.73 2.44 1.69"}, "notes_on_the_results": {"doubts": ["CH3*, with the layer, moves an atom of the slab by about 1.18 Å, so it doesn't simply lie on the face as that was cut."]}, "run_times": ["a search for a fragment's layers with the learned potential PET-MAD (196 atoms): 9,263 s on 16 vCPUs (AMD EPYC).", "anneals by molecular dynamics, and relaxations with a learned potential, and not DFT (156 atoms): 119 s on one shared H100.", "relaxations with a learned potential, and not DFT, 2 runs (156 to 160 atoms): 1 to 2 s each on one shared H100.", "rev-vdW-DF2 relaxation of a slab in our DFT code, 9 runs (156 to 160 atoms): 125 to 443 s each on 16 vCPUs (AMD EPYC, Intel Xeon).", "rev-vdW-DF2 single point on a slab in our DFT code, with a search for lower electronic states, 3 runs (156 to 160 atoms): 41 to 478 s each on 16 vCPUs (AMD EPYC).", "a search for a fragment's poses with the learned potential PET-MAD (112 atoms): 202 s on 16 vCPUs (AMD EPYC).", "a search for a fragment's poses among spectators with the learned potential PET-MAD (160 atoms): 1,929 s on 16 vCPUs (Intel Xeon).", "r²SCAN+rVV10 single point on a slab in our DFT code, with a search for lower electronic states, 2 runs (156 to 160 atoms): 301 to 588 s each on 16 vCPUs (AMD EPYC, Intel Xeon).", "optB88-vdW single point on a slab in our DFT code, with a search for lower electronic states, 2 runs (156 to 160 atoms): 77 to 101 s each on 16 vCPUs (AMD EPYC).", "RPBE single point on a slab in our DFT code, with a search for lower electronic states, 2 runs (156 to 160 atoms): 98 to 157 s each on 16 vCPUs (AMD EPYC, Intel Xeon).", "rev-vdW-DF2 force constants of an adsorbate by finite differences in our DFT code (160 atoms): 476 s on 16 vCPUs (AMD EPYC)."]}